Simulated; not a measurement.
{"formula": "TiGa3", "space_group": "I4/mmm", "property": "Bader charges", "method": {"name": "r²SCAN, with Bader's analysis of the density", "program": "our DFT code", "known_error": "In our tests on over 100 crystals, our DFT code's and VASP's mean charges of an element differed by 0.01 e in the median, and by about 0.3 e at most, in perchlorates, where our DFT code's match a calculation with all the electrons."}, "notes": ["Sites are numbered by element in the order of the structure's list, and are given only where an element's atoms differ by 0.05 e or more.", "A Bader charge is not an oxidation state: in a salt it's usually smaller, and in an alloy it also counts how the atoms share the space.", "Our own script averages the atoms' charges, and gives any maximum of the density on a bond between two like atoms of a non-metal or metalloid to those atoms.", "Electrons between the atoms, as in an electride, count as an atom's unless the density has a maximum there.", "The remaining notes are on the crystal's structure and ground state.", "A crystal with this formula and space group has been made, but this one began from another, predicted structure, and needn't have the same arrangement of atoms."], "structure": {"cell": {"a": 3.82, "c": 16.843}, "sites": [["Ti", "4e", 0, 0, 0.1189], ["Ga", "4c", 0, 0.5, 0], ["Ga", "4d", 0, 0.5, 0.25], ["Ga", "4e", 0, 0, 0.3768]], "relaxed_in": "r²SCAN", "starting_structure": "a guess, made by putting other elements into another crystal's structure, and relaxing or resizing it with learned potentials"}, "values": {"mean_charges_e": {"Ti": 1.18, "Ga": -0.39}, "charges_of_unlike_sites_e": {"Ga1": -0.43, "Ga2": -0.31, "Ga3": -0.44}, "mean_basin_volumes_Å3": {"Ti": 11.1, "Ga": 16.8}}, "ground_state": {"method": "r²SCAN", "program": "our DFT code", "energy_above_hull_meV_per_atom": 5, "magnetic_order": "none"}, "notes_on_the_results": {"notes": ["The remaining notes are on the crystal's structure and ground state.", "The crystal lies 5 meV per atom above another structure of this formula, a measured one (COD 1533859) in space group I4/mmm too but with its atoms arranged differently."]}, "run_times": {"this_property": ["Our DFT code, r²SCAN single point with Bader charges (8 atoms, 800 k-points): 16 s on 4 vCPUs (AMD EPYC)."]}}